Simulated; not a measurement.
{"series": "A metal's adatom takes a ligand from the terrace and desorbs (the metal and its face: Al on Al(111); the element that it takes: Br; its other ligands, which are O atoms: 0; the atoms of that element on the cell's terrace: 4)", "what_changes": "the atoms of that element that it already has", "about": "These values are gathered from the members' own records, and the series may have further members that aren't given here. A pair of members is compared in the methods that have both. The methods disagree on it if two put it in opposite orders, each by more than any stated margin, and it's otherwise too close to tell if one is within that margin. Signs are counted likewise. A percentage is null where the mean size is within the margin. Agreement between methods doesn't show that they're right.", "quantities": [{"quantity": "the barrier to the ligand's uptake, from the lowest earlier minimum, in eV", "methods_and_checks": ["Plane-wave PAW DFT on slabs in the DFT code, with no zero-point terms. A learned potential proposed the structures, r²SCAN+rVV10 converged them, and any other method is a single point on those. This sort of step hasn't been checked against measurements. In a related check of 14 measured bonds of H, O, Cl and I atoms to metals, r²SCAN+rVV10 overbound by a mean 12% (28% in the four with a halogen), where RPBE erred by 5%. RPBE has no dispersion term, so can put a state that dispersion binds, as it does a large adsorbed molecule, far too high. The methods' agreement is therefore also counted without it. Each member's path starts from just one arrangement. So a difference of several tenths of an eV, or as much as a barrier itself, may only reflect the side from which the ligand comes, or a missed path."], "members": [{"member": "1", "note": "Its own record lists a doubt. It counts from a form of the surface 0.10 eV below the prepared one. The barrier's saddle is that of the approach across the terrace, with the new bond's atoms still 3.8 Å apart.", "r²SCAN+rVV10": 0.02, "rev-vdW-DF2": 0.02, "RPBE": 0.03}, {"member": "2", "r²SCAN+rVV10": 0.04, "rev-vdW-DF2": 0.01, "RPBE": 0.02}], "agreement": {"margin": 0.03, "all methods but RPBE": {"on_each_member's_sign": {"agree": 0, "disagree": 0, "too_close_to_tell": 2}, "on_each_pair's_order": {"agree": 0, "disagree": 0, "too_close_to_tell": 1}}, "all methods": {"on_each_member's_sign": {"agree": 0, "disagree": 0, "too_close_to_tell": 2}, "on_each_pair's_order": {"agree": 0, "disagree": 0, "too_close_to_tell": 1}}, "rev-vdW-DF2 against r²SCAN+rVV10": {"on_each_member's_sign": {"agree": 0, "disagree": 0, "too_close_to_tell": 2}, "on_each_pair's_order": {"agree": 0, "disagree": 0, "too_close_to_tell": 1}, "mean_difference": -0.015, "mean_absolute_difference_as_percent_of_the_mean_size": null, "mean_absolute_difference_in_changes_between_members_as_percent_of_their_mean_size": null}, "RPBE against r²SCAN+rVV10": {"on_each_member's_sign": {"agree": 0, "disagree": 0, "too_close_to_tell": 2}, "on_each_pair's_order": {"agree": 0, "disagree": 0, "too_close_to_tell": 1}, "mean_difference": -0.005, "mean_absolute_difference_as_percent_of_the_mean_size": null, "mean_absolute_difference_in_changes_between_members_as_percent_of_their_mean_size": null}}}, {"quantity": "the reaction energy of the ligand's uptake, to the lowest adsorbed product found, in eV", "methods_and_checks": ["Plane-wave PAW DFT on slabs in the DFT code, with no zero-point terms. A learned potential proposed the structures, r²SCAN+rVV10 converged them, and any other method is a single point on those. This sort of step hasn't been checked against measurements. In a related check of 14 measured bonds of H, O, Cl and I atoms to metals, r²SCAN+rVV10 overbound by a mean 12% (28% in the four with a halogen), where RPBE erred by 5%. RPBE has no dispersion term, so can put a state that dispersion binds, as it does a large adsorbed molecule, far too high. The methods' agreement is therefore also counted without it."], "members": [{"member": "1", "note": "Its own record lists a doubt. It counts from a form of the surface 0.10 eV below the prepared one.", "r²SCAN+rVV10": -0.35, "rev-vdW-DF2": -0.31, "RPBE": -0.28}, {"member": "2", "r²SCAN+rVV10": -0.34, "rev-vdW-DF2": -0.32, "RPBE": -0.3}], "agreement": {"margin": 0.03, "all methods but RPBE": {"on_each_member's_sign": {"agree": 2, "disagree": 0}, "on_each_pair's_order": {"agree": 0, "disagree": 0, "too_close_to_tell": 1}}, "all methods": {"on_each_member's_sign": {"agree": 2, "disagree": 0}, "on_each_pair's_order": {"agree": 0, "disagree": 0, "too_close_to_tell": 1}}, "rev-vdW-DF2 against r²SCAN+rVV10": {"on_each_member's_sign": {"agree": 2, "disagree": 0}, "on_each_pair's_order": {"agree": 0, "disagree": 0, "too_close_to_tell": 1}, "mean_difference": 0.03, "mean_absolute_difference_as_percent_of_the_mean_size": 8.7, "mean_absolute_difference_in_changes_between_members_as_percent_of_their_mean_size": null}, "RPBE against r²SCAN+rVV10": {"on_each_member's_sign": {"agree": 2, "disagree": 0}, "on_each_pair's_order": {"agree": 0, "disagree": 0, "too_close_to_tell": 1}, "mean_difference": 0.055, "mean_absolute_difference_as_percent_of_the_mean_size": 15.9, "mean_absolute_difference_in_changes_between_members_as_percent_of_their_mean_size": null}}}, {"quantity": "the desorption energy of the lowest adsorbed product found, in eV", "methods_and_checks": ["Plane-wave PAW DFT on slabs in the DFT code, with no zero-point terms. A learned potential proposed the structures, r²SCAN+rVV10 converged them, and any other method is a single point on those. This sort of step hasn't been checked against measurements. In a related check of 14 measured bonds of H, O, Cl and I atoms to metals, r²SCAN+rVV10 overbound by a mean 12% (28% in the four with a halogen), where RPBE erred by 5%. RPBE has no dispersion term, so can put a state that dispersion binds, as it does a large adsorbed molecule, far too high. The methods' agreement is therefore also counted without it."], "members": [{"member": "1", "note": "Its own record lists a doubt.", "r²SCAN+rVV10": 2.33, "rev-vdW-DF2": 2.27, "RPBE": 1.48}, {"member": "2", "r²SCAN+rVV10": 1.41, "rev-vdW-DF2": 1.48, "RPBE": 0.3}], "agreement": {"margin": 0.03, "all methods but RPBE": {"on_each_member's_sign": {"agree": 2, "disagree": 0}, "on_each_pair's_order": {"agree": 1, "disagree": 0}}, "all methods": {"on_each_member's_sign": {"agree": 2, "disagree": 0}, "on_each_pair's_order": {"agree": 1, "disagree": 0}}, "rev-vdW-DF2 against r²SCAN+rVV10": {"on_each_member's_sign": {"agree": 2, "disagree": 0}, "on_each_pair's_order": {"agree": 1, "disagree": 0}, "mean_difference": 0.005, "mean_absolute_difference_as_percent_of_the_mean_size": 3.5, "mean_absolute_difference_in_changes_between_members_as_percent_of_their_mean_size": 14.1}, "RPBE against r²SCAN+rVV10": {"on_each_member's_sign": {"agree": 2, "disagree": 0}, "on_each_pair's_order": {"agree": 1, "disagree": 0}, "mean_difference": -0.98, "mean_absolute_difference_as_percent_of_the_mean_size": 52.4, "mean_absolute_difference_in_changes_between_members_as_percent_of_their_mean_size": 28.3}}}, {"quantity": "the reaction energy, to the product in the gas, in eV", "methods_and_checks": ["Plane-wave PAW DFT on slabs in the DFT code, with no zero-point terms. A learned potential proposed the structures, r²SCAN+rVV10 converged them, and any other method is a single point on those. This sort of step hasn't been checked against measurements. In a related check of 14 measured bonds of H, O, Cl and I atoms to metals, r²SCAN+rVV10 overbound by a mean 12% (28% in the four with a halogen), where RPBE erred by 5%. RPBE has no dispersion term, so can put a state that dispersion binds, as it does a large adsorbed molecule, far too high. The methods' agreement is therefore also counted without it."], "members": [{"member": "1", "note": "Its own record lists a doubt. It counts from a form of the surface 0.10 eV below the prepared one.", "r²SCAN+rVV10": 1.98, "rev-vdW-DF2": 1.96, "RPBE": 1.2}, {"member": "2", "r²SCAN+rVV10": 1.07, "rev-vdW-DF2": 1.16, "RPBE": 0.0}], "agreement": {"margin": 0.03, "all methods but RPBE": {"on_each_member's_sign": {"agree": 2, "disagree": 0}, "on_each_pair's_order": {"agree": 1, "disagree": 0}}, "all methods": {"on_each_member's_sign": {"agree": 1, "disagree": 0, "too_close_to_tell": 1}, "on_each_pair's_order": {"agree": 1, "disagree": 0}}, "rev-vdW-DF2 against r²SCAN+rVV10": {"on_each_member's_sign": {"agree": 2, "disagree": 0}, "on_each_pair's_order": {"agree": 1, "disagree": 0}, "mean_difference": 0.035, "mean_absolute_difference_as_percent_of_the_mean_size": 3.6, "mean_absolute_difference_in_changes_between_members_as_percent_of_their_mean_size": 12.1}, "RPBE against r²SCAN+rVV10": {"on_each_member's_sign": {"agree": 1, "disagree": 0, "too_close_to_tell": 1}, "on_each_pair's_order": {"agree": 1, "disagree": 0}, "mean_difference": -0.925, "mean_absolute_difference_as_percent_of_the_mean_size": 60.7, "mean_absolute_difference_in_changes_between_members_as_percent_of_their_mean_size": 31.9}}}]}